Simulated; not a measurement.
{"formula": "MgSb4Te7", "space_group": "P-3m1", "property": "refractive index and optical absorption", "method": {"name": "r²SCAN+rVV10 by independent particles, moved to HSE06's gap, without excitons, local fields, phonons or spin–orbit coupling", "program": "dft", "known_error": "In our test on PbTe, whose gap spin–orbit coupling nearly closes, this method falsely made it a solar cell of 28% efficiency."}, "notes": ["Local fields would lower the index and the absorption most for light polarised perpendicular to its layers. In our tests on four layered semiconductors, that index less the one within the layers was 0.2 to 0.6 too high, so a large birefringence may be half the real one, and a small one many times too small or of the wrong sign. If p, d or f levels of Sb and Te form a band edge, spin–orbit coupling mixes them, which can brighten a weak or forbidden transition, though not one that parity forbids, and can shrink the spread between polarisations.", "The remaining notes are on the crystal's structure and ground state.", "Without spin–orbit coupling, a narrow gap in r²SCAN+rVV10 of a compound of Sb, Te, Hg or Tl can be too wide as well as too narrow.", "With spin–orbit coupling a gap in r²SCAN+rVV10 is usually too narrow, so it needn't be nearer the real one than the gap without."], "caution": "Some of these results are doubtful; see the notes after them.", "structure": {"cell": {"a": 4.283, "c": 24.042}, "sites": [["Mg", "1a", 0, 0, 0], ["Sb", "2d", "1/3", "2/3", 0.1529], ["Sb", "2d", "1/3", "2/3", 0.4178], ["Te", "1b", 0, 0, 0.5], ["Te", "2c", 0, 0, 0.2222], ["Te", "2d", "1/3", "2/3", 0.6527], ["Te", "2d", "1/3", "2/3", 0.9318]], "relaxed_in": "r²SCAN+rVV10", "starting_structure": "a calculated one, made by putting other elements into a structure from the Materials Project or the Crystallography Open Database and relaxing it with the learned potential PET-OMat"}, "values": {"refractive_index_at_long_wavelengths": 5.31, "electronic_permittivity": 28.2, "refractive_index_at_589_nm": 5.87, "refractive_index_at_589_nm_by_polarisation": {"across c": 5.12, "along c": 7.24}, "birefringence_at_long_wavelengths": 0.446, "birefringence_at_589_nm": 2.114, "abbe_number": null, "onset_of_direct_absorption_at_1_per_μm_eV": 0.69, "onset_above_band_gap_eV": 0.12, "onset_of_direct_absorption_at_10_per_μm_eV": 1.05, "direct_absorption_at_589_nm_per_μm": 82, "efficiency_of_an_ideal_solar_cell_0.5_μm_thick_by_direct_absorption_percent": 16.9}, "ground_state": {"method": "r²SCAN+rVV10", "program": "dft", "energy_above_hull_meV_per_atom": 10, "magnetic_order": "none"}, "notes_on_the_results": {"notes": ["Spin–orbit coupling takes much of HSE06's gap, so this spectrum, which lacks it, may be far from the real one.", "Every transition is moved up by 0.14 eV, which makes the least direct gap 0.57 eV, as in HSE06. That is also its band gap.", "The transition across r²SCAN+rVV10's least direct gap, at Γ, is weak: its Kane energy 2|p|²/m is 0.57 eV, as a mean over polarisations (0.00 across c and 1.7 along c). The first transition at that point whose mean Kane energy is 1 eV or more lies 0.10 eV higher.", "Some polarisation reaches 1 per μm at 0.68 eV, and at 0.77 eV all of them do, a spread of 0.09 eV. By axis, it is first reached at 0.68 eV across c and 0.77 eV along c.", "Up to 8 eV, the mean ε₂, smoothed, has peaks of 46 at 2.2 eV, 4.1 at 5.6 eV and 5.3 at 7.3 eV.", "Light of 589 nm lies above the direct gap, so the index there is the real part of a complex one, which we haven't tested and which can change fast with the wavelength. The mean index doesn't rise from 656 nm to 486, where it is 5.95 and 3.96, so it has no Abbe number.", "Sunlight (AM1.5G) offers 63.7 mA/cm² above the band gap of 0.57 eV, of which a film 500 nm thick on a mirror, with no reflection at its front, absorbs 60.3. With only the radiative loss of a perfect absorber with that gap, a film's efficiency would be 16.9%.", "Spin–orbit coupling, which is left out, narrows the least direct gap by 0.46 eV, and may move the onsets by as much. A solar cell's efficiency could be far from this one.", "Spin–orbit coupling may invert these bands, which would make this spectrum's edge false.", "The onsets share the error of HSE06's gap. In our tests on 27 semiconductors to which it gave under 1 eV, HSE06 missed the measured gap by 0.2 eV on average."]}, "run_times": {"this_property": ["HSE06 single point with band energies (12 atoms, 98 k-points, bands at 5 k-points): 95 s on 16 vCPUs (AMD EPYC).", "r²SCAN+rVV10 single point with independent-particle optics, 2 runs (12 atoms, 144 k-points): 66 s (1 k-point for the optics, 17 empty bands) and 12 min (67 empty bands) on 4 vCPUs (AMD EPYC).", "Together these used 79 vCPU-minutes."]}}